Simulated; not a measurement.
{"series": "Core levels of the products of the adsorption of the hydrides of Si, P, S and Cl on bare CoSi₂(111), ending in a Si–Co–Si trilayer", "what_changes": "the element", "about": "These values are gathered from the members' own records, and the series may have further members that aren't given here. A pair of members is compared in the methods that have both. The methods disagree on it if two put it in opposite orders, each by more than any stated margin, and it's otherwise too close to tell if one is within that margin. Signs are counted likewise. A percentage is null where the mean size is within the margin. Agreement between methods doesn't show that they're right.", "quantities": [{"quantity": "shift of the named atom's line from the free molecule's, in eV", "methods_and_checks": ["Plane-wave PAW DFT in VASP 6.6.1, as the difference of total energies with and without a core hole, corrected on a surface for the hole's periodic images. Each functional takes the same structure, which r²SCAN+rVV10 in our DFT code relaxed, mostly from a learned potential's proposal. Each element's binding energies are tied to one measured line, so the functionals' agreement on their size shows little, and it's their changes between members that test them. The runs have a frozen core, and on our test molecules r²SCAN's 2p shifts of Al, Si, P and S were on average 6 to 7% larger than all-electron PySCF's, by up to 0.6 eV, and some metals' were off by as large a share or more. A small shift whose initial- and final-state parts nearly cancel can be off by a larger one. A member with unlike atoms of an element gives the sort that its note names. Unless the quantity names an element, that atom can be of another element from one member to the next, as the one that binds comes first. Outside metals each face has its own zero, its vacuum level, so a change of binding energy between faces includes that of their potentials, and spectra wouldn't show it as it stands. Members can differ in their site and coverage, and their own records have the known errors."], "members": [{"member": "SiH4", "note": "2p3/2 of Si in SiH3, bonded to 3 H, and to Co of the surface; counted from free SiH4's Si bonded to 4 H; its sort is unchecked against measurements", "r²SCAN": -2.69, "RPBE": -2.82, "PBEsol": -2.65}, {"member": "H2S", "note": "2p3/2 of S in SH, bonded to H, and to Si and Co of the surface; counted from free H2S's S bonded to 2 H; its sort is unchecked against measurements", "r²SCAN": -2.35, "RPBE": -2.55, "PBEsol": -2.37}], "agreement": {"margin": 0.1, "all methods": {"on_each_member's_sign": {"agree": 2, "disagree": 0}, "on_each_pair's_order": {"agree": 1, "disagree": 0}}, "RPBE against r²SCAN": {"on_each_member's_sign": {"agree": 2, "disagree": 0}, "on_each_pair's_order": {"agree": 1, "disagree": 0}, "mean_difference": -0.165, "mean_absolute_difference_as_percent_of_the_mean_size": 6.5, "mean_absolute_difference_in_changes_between_members_as_percent_of_their_mean_size": 20.6}, "PBEsol against r²SCAN": {"on_each_member's_sign": {"agree": 2, "disagree": 0}, "on_each_pair's_order": {"agree": 1, "disagree": 0}, "mean_difference": 0.01, "mean_absolute_difference_as_percent_of_the_mean_size": 1.2, "mean_absolute_difference_in_changes_between_members_as_percent_of_their_mean_size": 17.6}}}, {"quantity": "shift from the substrate's own line, of a surface atom that the species has changed, in eV", "methods_and_checks": ["Plane-wave PAW DFT in VASP 6.6.1, as the difference of total energies with and without a core hole, corrected on a surface for the hole's periodic images. Each functional takes the same structure, which r²SCAN+rVV10 in our DFT code relaxed, mostly from a learned potential's proposal. Each element's binding energies are tied to one measured line, so the functionals' agreement on their size shows little, and it's their changes between members that test them. The runs have a frozen core, and on our test molecules r²SCAN's 2p shifts of Al, Si, P and S were on average 6 to 7% larger than all-electron PySCF's, by up to 0.6 eV, and some metals' were off by as large a share or more. A small shift whose initial- and final-state parts nearly cancel can be off by a larger one. A member with unlike atoms of an element gives the sort that its note names. Unless the quantity names an element, that atom can be of another element from one member to the next, as the one that binds comes first. Outside metals each face has its own zero, its vacuum level, so a change of binding energy between faces includes that of their potentials, and spectra wouldn't show it as it stands. Members can differ in their site and coverage, and their own records have the known errors."], "members": [{"member": "SiH4", "note": "2p3/2 of surface Co bonded to 7 Si, and to Si of the species; its sort is unchecked against measurements", "r²SCAN": 0.0, "RPBE": -0.02, "PBEsol": -0.03}, {"member": "H2S", "note": "2p3/2 of surface Co bonded to 7 Si, and to S of the species; its sort is unchecked against measurements", "r²SCAN": -0.17, "RPBE": -0.18, "PBEsol": -0.17}], "agreement": {"margin": 0.1, "all methods": {"on_each_member's_sign": {"agree": 1, "disagree": 0, "too_close_to_tell": 1}, "on_each_pair's_order": {"agree": 1, "disagree": 0}}, "RPBE against r²SCAN": {"on_each_member's_sign": {"agree": 1, "disagree": 0, "too_close_to_tell": 1}, "on_each_pair's_order": {"agree": 1, "disagree": 0}, "mean_difference": -0.015, "mean_absolute_difference_as_percent_of_the_mean_size": null, "mean_absolute_difference_in_changes_between_members_as_percent_of_their_mean_size": 5.9}, "PBEsol against r²SCAN": {"on_each_member's_sign": {"agree": 1, "disagree": 0, "too_close_to_tell": 1}, "on_each_pair's_order": {"agree": 1, "disagree": 0}, "mean_difference": -0.015, "mean_absolute_difference_as_percent_of_the_mean_size": null, "mean_absolute_difference_in_changes_between_members_as_percent_of_their_mean_size": 17.6}}}]}